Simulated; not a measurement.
{"material": "amorphous Co₇₁Ta₂₀Zr₉", "nominal_atomic_percent": {"Co": 71.0, "Ta": 20.0, "Zr": 9.0}, "how_its_cells_were_made": "The learned potential PET-OMat-S 1.0 cooled 4 melts of about 100 atoms (starting temperature 2000 to 2100 K) at 16 to 17 K/ps, with its pressure corrected to DFT's, to 45% of their starting temperature, and then to 300 K in a few ps. VASP, in r²SCAN at one k-point, with collinear spin from a ferromagnetic start, then relaxed each glass's atoms and volume at 0 K. So fast a quench leaves more disorder than a real glass has, and the composition may really crystallise or unmix.", "cell": "Number 3 of 4. One cell's values scatter about the glass's.", "atoms_in_the_cell": {"Co": 70, "Ta": 20, "Zr": 9}, "structure": {"method": "A learned potential's quench, relaxed in r²SCAN by VASP.", "cubic_cell_side_angstrom": 10.937, "positions_angstrom": {"Co": [[1.13, 1.75, 4.03], [3.61, 2.44, 10.54], [8.52, 3.5, 7.62], [5.01, 6.42, 7.51], [9.68, 2.97, 0.67], [6.71, 5.22, 8.96], [10.43, 6.31, 4.48], [0.48, 6.42, 6.67], [1.6, 6.91, 0.25], [8.79, 9.36, 10.92], [7.13, 9.04, 3.34], [5.64, 10.58, 4.97], [4.31, 6.24, 5.01], [3.46, 9.05, 4.38], [4.06, 7.1, 0.56], [0.15, 5.01, 0.47], [9.57, 0.07, 6.92], [8.71, 0.96, 0.82], [9.09, 4.57, 5.53], [7.09, 7.79, 7.88], [10.52, 0.54, 10.29], [9.93, 0.0, 4.57], [0.77, 7.84, 8.63], [0.12, 4.17, 7.15], [7.9, 7.27, 10.16], [7.86, 3.24, 9.95], [2.42, 8.03, 2.19], [6.35, 10.46, 7.36], [7.42, 3.55, 4.0], [9.12, 7.35, 6.33], [4.08, 2.58, 8.21], [0.57, 10.25, 8.32], [5.57, 4.77, 3.53], [10.18, 7.11, 10.54], [6.4, 2.38, 8.2], [4.84, 8.84, 8.28], [4.98, 1.34, 6.42], [10.23, 3.74, 9.46], [4.81, 1.13, 1.41], [2.25, 1.08, 8.69], [0.8, 3.36, 2.29], [5.64, 7.23, 9.78], [1.95, 3.55, 8.8], [2.92, 7.76, 6.75], [0.51, 0.72, 1.82], [9.66, 8.41, 4.07], [5.62, 3.46, 10.38], [8.45, 7.34, 1.7], [0.56, 4.23, 4.76], [1.29, 5.53, 2.57], [10.34, 2.32, 5.74], [2.69, 1.96, 2.04], [4.54, 3.5, 1.76], [3.19, 0.64, 4.31], [2.64, 0.37, 10.9], [7.3, 0.68, 3.24], [8.66, 5.19, 10.88], [3.64, 5.75, 2.52], [6.7, 9.53, 9.67], [2.66, 9.57, 9.07], [0.91, 5.53, 9.19], [4.61, 0.33, 8.88], [6.09, 1.16, 10.4], [3.0, 10.44, 2.12], [4.16, 4.77, 9.07], [7.3, 5.69, 6.77], [6.82, 10.62, 1.05], [5.16, 10.26, 2.78], [0.93, 0.42, 6.03], [6.49, 8.35, 0.98]], "Ta": [[5.19, 2.04, 3.87], [3.13, 7.13, 9.23], [2.83, 4.72, 0.38], [2.98, 3.96, 3.99], [8.09, 9.53, 5.61], [9.35, 5.88, 8.32], [9.26, 10.03, 2.3], [10.89, 7.52, 2.14], [1.11, 9.89, 3.57], [10.92, 1.83, 8.07], [2.0, 6.95, 4.45], [2.66, 5.19, 6.85], [1.06, 2.43, 10.86], [7.05, 2.74, 1.55], [0.24, 8.9, 6.12], [2.41, 2.44, 6.29], [4.37, 9.48, 0.07], [5.45, 8.27, 5.89], [9.35, 8.9, 8.48], [4.9, 7.74, 2.92]], "Zr": [[6.19, 5.6, 0.97], [7.51, 6.6, 4.23], [7.68, 1.68, 5.87], [8.27, 0.71, 9.1], [9.34, 4.94, 2.46], [9.57, 2.12, 3.25], [3.21, 10.35, 6.66], [5.4, 4.03, 6.24], [0.84, 9.41, 0.08]]}}, "density": {"method": "The volume that VASP's r²SCAN gave after the learned potential's quench.", "known_error": "Against 31 measured amorphous metals it was 3% high on average, and its root-mean-square error in a change was 9%.", "g_per_cm3": 10.9}}